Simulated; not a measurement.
{"formula": "TiCoGa", "space_group": "P-62m", "property": "Bader charges", "method": {"name": "r²SCAN, with Bader's analysis of the density", "program": "our DFT code", "known_error": "In our tests on over 100 crystals, our DFT code's and VASP's mean charges of an element differed by 0.01 e in the median, and by about 0.3 e at most, in perchlorates, where our DFT code's match a calculation with all the electrons."}, "notes": ["Sites are numbered by element in the order of the structure's list, and are given only where an element's atoms differ by 0.05 e or more.", "A Bader charge is not an oxidation state: in a salt it's usually smaller, and in an alloy it also counts how the atoms share the space.", "Our own script averages the atoms' charges, and gives any maximum of the density on a bond between two like atoms of a non-metal or metalloid to those atoms.", "Electrons between the atoms, as in an electride, count as an atom's unless the density has a maximum there.", "The remaining notes are on the crystal's structure and ground state.", "r²SCAN puts the magnetic metals Cr, Fe and Co too low in energy beside many of their compounds, so one that has been made can seem unstable, most of all where that element is among its competing phases.", "r²SCAN can give a metal moments that are too large, or that the real one lacks, and can choose the wrong order."], "caution": "The crystal's structure or ground state is in some doubt; see the notes after the results.", "structure": {"cell": {"a": 6.871, "c": 2.958}, "sites": [["Ti", "3f", 0.3864, 0, 0], ["Co", "1a", 0, 0, 0], ["Co", "2d", "1/3", "2/3", 0.5], ["Ga", "3g", 0.7199, 0, 0.5]], "relaxed_in": "r²SCAN", "starting_structure": "a calculated one from the Alexandria database"}, "values": {"mean_charges_e": {"Ti": 1.35, "Co": -1.03, "Ga": -0.32}, "charges_of_unlike_sites_e": {"Co1": -0.8, "Co2": -1.15}, "mean_basin_volumes_Å3": {"Ti": 10.1, "Co": 15.3, "Ga": 14.9}}, "ground_state": {"method": "r²SCAN", "program": "our DFT code", "energy_above_hull_meV_per_atom": 47, "magnetic_order": "ferrimagnetic", "kind_of_order_is_decided_in_this_method": false}, "notes_on_the_results": {"notes": ["The remaining notes are on the crystal's structure and ground state.", "The magnetic order is undecided, since most of the net moment is that of Co spins, alone or in chains or layers, on which the other spins' couplings largely cancel, and no order was obtained that differs only in that these alternate."]}, "run_times": {"this_property": ["Our DFT code, r²SCAN single point with Bader charges (9 atoms, 833 k-points, spin-polarised): 65 s on 16 vCPUs (AMD EPYC)."]}}